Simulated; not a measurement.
{"formula": "Na2PmYTe4", "space_group": "P2/m", "property": "band gap", "method": {"name": "HSE06, without phonons or spin–orbit coupling, but for the values that name the coupling", "program": "our DFT code", "known_error": "In our tests on six semiconductors with 4f electrons in the core, HSE06's gap was narrower than the measured one, mostly an edge of absorption, by 0.35 eV on average and by up to 0.6."}, "notes": ["Real 4f levels can lie within the gap, and absorb light below it.", "Coordinates of k are in the reciprocal axes of the conventional cell.", "The remaining notes are on the crystal's structure and ground state.", "Pm is calculated as trivalent, with its 4f electrons held in the core, so their moment and levels are left out. Its PAW file is pslibrary's, regenerated with an added f projector that was set by agreement with VASP.", "The ground state's values with spin–orbit coupling are our DFT code's without it, plus the changes that VASP finds in r²SCAN, since our DFT code can't add it with our PAW files that hold 4f electrons in the core."], "caution": "The crystal's structure or ground state is in some doubt; see the notes after the results.", "structure": {"cell": {"a": 7.694, "b": 4.445, "c": 7.863, "beta": 109.04}, "sites": [["Na", "1a", 0, 0, 0], ["Na", "1e", 0.5, 0.5, 0], ["Pm", "1f", 0, 0.5, 0.5], ["Y", "1g", 0.5, 0, 0.5], ["Te", "2m", 0.2516, 0, 0.7402], ["Te", "2n", 0.2592, 0.5, 0.2628]], "relaxed_in": "r²SCAN+rVV10", "starting_structure": "a calculated one from the Alexandria database"}, "values": {"band_gap_eV": 1.75, "gap_type": "direct", "valence_top_at": "Γ", "conduction_bottom_at": "Γ", "least_direct_gap_eV": 1.75, "band_gap_with_spin_orbit_eV": 1.46, "least_direct_gap_with_spin_orbit_eV": 1.46}, "ground_state": {"method": "r²SCAN+rVV10", "program": "our DFT code", "energy_above_hull_meV_per_atom": 2, "band_gap_eV": 1.41, "band_gap_with_spin_orbit_eV": 1.11, "magnetic_order_without_4f_moments": "none"}, "notes_on_the_results": {"notes": ["The conduction bands are as low at the zone-boundary point k = (0.5, 0.5, −0.5), to within 0.01 eV.", "The gap with spin–orbit coupling is HSE06's, less the 0.29 eV that the coupling takes from the gap in VASP's r²SCAN on this structure. That is only an estimate, and may be too wide, since VASP's band edges weren't searched for. The least direct gap with it is estimated in the same way. The coupling can't be added in our DFT code, since our PAW files with 4f electrons in the core are only scalar-relativistic.", "The remaining notes are on the crystal's structure and ground state.", "The ground state's band edges weren't searched for again with spin–orbit coupling, so its gap with that may be too wide."]}, "run_times": {"this_property": ["Our DFT code, HSE06 single point with band energies (8 atoms, 54 k-points, bands at 3 k-points): 58 s on 16 vCPUs (AMD EPYC)."]}}